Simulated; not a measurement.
{"formula": "MgPd12Al3", "space_group": "P4/mmm", "property": "relaxed structure and formation energy", "method": {"name": "r²SCAN", "program": "dft", "known_error": "On alloys and other crystals with few anions or none in our tests, it missed measured formation enthalpies by 0.05 eV per atom and volumes by 1.5% on average. Its competing phases and elements may have used any of our builds. Put on one zero, their energies agreed within 0.13 meV per atom in nine of ten, but about one magnetic run in fifty ended in another state."}, "notes": ["A learned potential took the relaxation's first steps, and DFT finished it. No distortion of lower symmetry was looked for, except any that an order of spins or orbitals brings, so the crystal may be unstable against one.", "The hull is built from a list of measured and predicted phases of these elements, in the same method. Most of those were relaxed by a learned potential and then loosely by DFT, which in a few left the potential's cell as it was.", "In our tests the cohesive energies of 22 transition metals missed by 0.4 eV per atom on average, and a compound carries its elements' errors in proportion.", "The states at the Fermi level are averaged over about 0.1 eV.", "A label such as Pd1 counts that element's sites, in the structure's order.", "The formation energy is relative to hcp Mg, fcc Pd (ferromagnetic in r²SCAN, unlike the real metal; the moments lower that metal by about 10 meV per Pd atom) and fcc Al.", "Our list of phases has no other structure of this formula, so none was compared."], "structure": {"cell": {"a": 3.897, "c": 15.465}, "sites": [["Mg", "1a", 0, 0, 0], ["Pd", "1c", 0.5, 0.5, 0], ["Pd", "1d", 0.5, 0.5, 0.5], ["Pd", "2h", 0.5, 0.5, 0.2529], ["Pd", "4i", 0, 0.5, 0.1302], ["Pd", "4i", 0, 0.5, 0.3762], ["Al", "1b", 0, 0, 0.5], ["Al", "2g", 0, 0, 0.2515]], "relaxed_in": "r²SCAN", "before_relaxation": {"source": "a calculated one from the Alexandria database", "space_group": "P4/mmm", "cell": {"a": 3.93, "c": 15.606}, "sites": [["Mg", "1a", 0, 0, 0], ["Pd", "1c", 0.5, 0.5, 0], ["Pd", "1d", 0.5, 0.5, 0.5], ["Pd", "2h", 0.5, 0.5, 0.2529], ["Pd", "4i", 0, 0.5, 0.1299], ["Pd", "4i", 0, 0.5, 0.3761], ["Al", "1b", 0, 0, 0.5], ["Al", "2g", 0, 0, 0.2509]]}}, "values": {"formation_energy_eV_per_atom": -0.566, "energy_above_hull_meV_per_atom": 40, "cohesive_energy_eV_per_atom": 4.42, "band_gap_eV": 0.0, "states_at_fermi_level_per_eV_per_atom": 0.78, "unenhanced_sommerfeld_coefficient_mJ_per_K2_per_mol_of_atoms": 1.84, "density_g_per_cm3": 9.77, "volume_Å3_per_atom": 14.68, "magnetic_order": "none", "dimensions_of_bonding": 3, "is_polar": false, "nearest_neighbours_Å": {"Pd–Al": 2.71, "Pd–Pd": 2.72, "Mg–Pd": 2.76}, "neighbours": {"Mg": "12 Pd (4 at 2.76 and 8 at 2.80 Å) [cuboctahedron]", "Pd1": "4 Mg at 2.76 Å and 8 Pd at 2.80 Å [cuboctahedron]", "Pd2, Pd3 and Pd5": "8 Pd at 2.72 to 2.76 Å and 4 Al at 2.73 to 2.76 Å [cuboctahedron]", "Pd4": "2 Al at 2.71 Å, 8 Pd (2 at 2.72, 4 at 2.76 and 2 at 2.80 Å) and 2 Mg at 2.80 Å [cuboctahedron]", "Al1 and Al2": "12 Pd at 2.71 to 2.76 Å [cuboctahedron]"}, "shortest_distances_of_other_pairs_Å": {"Al–Al": 3.84, "Mg–Al": 3.89, "Mg–Mg": 3.9}, "lowest_mixture_of_other_formulas": [{"formula": "Pd13Al5", "space_group": "C2/m", "share_of_atoms": 0.562, "formation_energy_eV_per_atom": -0.714, "structure_is_by_analogy": true}, {"formula": "MgPd3", "space_group": "I4/mmm", "share_of_atoms": 0.25, "formation_energy_eV_per_atom": -0.471, "structure_is_from": "the Materials Project"}, {"formula": "Pd5Al", "space_group": "Pnma", "share_of_atoms": 0.188, "formation_energy_eV_per_atom": -0.463, "structure_is_from": "the Materials Project"}], "energy_above_that_mixture_meV_per_atom": 40}, "notes_on_the_results": {"notes": ["No lower state came from starting with parallel or opposed spins."]}, "run_times": {"relaxation_and_ground_state": ["The learned potential PET-MAD, first guess at the structure, which DFT may not use (16 atoms): 11 s on 4 vCPUs (Intel Xeon).", "r²SCAN single point, 2 runs (16 atoms): 10 s (243 k-points, light settings) and 13 s (36 k-points, spin-polarised) on 4 vCPUs.", "r²SCAN single point, 13 runs (16 atoms): from 8 s to 55 s (both of those: 243 k-points, spin-polarised, light settings) on 16 vCPUs, summing to 3.8 min.", "r²SCAN relaxation (16 atoms, 196 k-points, 5 steps): 8 s on 16 vCPUs (AMD EPYC).", "r²SCAN single point with band energies (16 atoms, 196 k-points, bands at 111 k-points): 10 s on 16 vCPUs (AMD EPYC).", "Together these used 67 vCPU-minutes."]}}